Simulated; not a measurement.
{"formula": "CuC6H8O4·2H2O", "space_group": "P-1", "property": "magnetic ordering temperature, exchange couplings and magnons", "method": {"name": "r²SCAN+rVV10 fit to collinear orders' energies, with a classical Monte Carlo", "program": "The DFT code and UppASD 6.0.2", "known_error": "Our tests had too few crystals with such spins to give its error."}, "notes": ["These values belong to the calculated collinear order, which may well not be the real one, and another order would have others.", "The couplings are from the energies of collinear orders, with the relaxed crystal held. 14 runs were made, in cells of up to 50 atoms. The k-meshes have 24 to 32 points.", "The Curie–Weiss temperature is much rougher than an ordering temperature, and can have the wrong sign where couplings compete.", "With the same couplings, quantum spins S would have mean-field and Curie–Weiss temperatures (S + 1)/S times as large as these classical ones.", "The remaining notes are on the crystal's structure and ground state.", "r²SCAN binds monovalent Cu in oxides too weakly against divalent Cu and the metal, by about 0.1 eV for each Cu atom in our test against measurement. So it makes Cu₂O unstable against CuO and Cu, though the real one is stable.", "Without a U, the gap in r²SCAN+rVV10 of a compound with moments on an open d shell can be several times too narrow.", "r²SCAN+rVV10 can choose the wrong magnetic order, or give one to a crystal that really has none."], "caution": "Some of these results are doubtful; see the notes after them.", "structure": {"cell": {"a": 3.719, "b": 4.735, "c": 11.396, "alpha": 82.76, "beta": 83.28, "gamma": 85.82}, "sites": [["Cu", "1a", 0, 0, 0], ["H", "2i", 0.1258, 0.7912, 0.4415], ["H", "2i", 0.2328, 0.6719, 0.6606], ["H", "2i", 0.2209, 0.4032, 0.3063], ["H", "2i", 0.2307, 0.3931, 0.0963], ["H", "2i", 0.3274, 0.2925, 0.5225], ["H", "2i", 0.4283, 0.0955, 0.1485], ["C", "2i", -0.0468, 0.5004, 0.3326], ["C", "2i", 0.0557, 0.3843, 0.5482], ["C", "2i", 0.1505, 0.2765, 0.7662], ["O", "2i", 0.0061, 0.6923, 0.1285], ["O", "2i", 0.376, 0.0777, 0.7448], ["O", "2i", 0.3348, 0.2041, 0.0755]], "relaxed_in": "r²SCAN+rVV10", "starting_structure": "a measured one from the Crystallography Open Database"}, "values": {"curie_temperature_K": null}, "ground_state": {"method": "r²SCAN+rVV10", "program": "dft", "energy_above_hull_meV_per_atom": 115, "magnetic_order": "ferromagnetic", "kind_of_order_is_decided_in_this_method": false}, "notes_on_the_results": {"notes": ["The fit is too poor for any of the figures below to be given as a value. Such a misfit comes from couplings of more than two spins, from orbitals that are filled differently in different orders, or from longer couplings than could be fitted.", "They are fitted to E = −Σ J e·e over pairs of unit vectors, so a positive J favours parallel spins. There are 4 couplings, out to 11.4 Å, which take in those of longer bonds. Of the couplings, 2 are too small to tell from none, and taken as none. The fit has no separate term for 2 bonds within that reach. The fit misses the energies by 0.11 meV per spin, where those energies span 1.2 meV per spin. The spins are Cu 1.0 μB, by the orders' net moments.", "The chief couplings in meV, each with the first atom's number of such neighbours: Cu–Cu +0.16 (2 at 3.72 Å), −0.39 (2 at 4.73 Å).", "All of one atom's couplings add up to: Cu −0.46 meV.", "Cooled in UppASD, the model ends in a spiral or canted state, 0.79 meV per spin below this order. In that state the Cu–Cu pairs at 4.73 Å that are parallel in this order have a mean cosine of −1.00.", "In a classical Monte Carlo (UppASD) the cooled state orders at 1.7 K, against 4.3 K in mean field. That state isn't the collinear order that was calculated. In one direction its order has next to no stiffness, since its layers or chains are hardly coupled or since couplings cancel, and a lone layer or chain of such spins never quite orders. So the Monte Carlo's figure is only an estimate: the temperature at which the order spreads across the finite sample that was simulated, or across one of its layers. Whether and where the real crystal orders would depend on its anisotropy and on quantum fluctuations, which are left out. The Curie–Weiss temperature is −1.8 K.", "The remaining notes are on the crystal's structure and ground state.", "Its volume ends 7% smaller than in the measured structure from which it began. The calculation leaves out thermal and zero-point expansion.", "The magnetic order is undecided, since the lowest states are too close to rank with confidence.", "The gap depends on the order: in r²SCAN+rVV10 and on the same k-points, another state, with opposed spins and no net moment, has a gap that is 0.20 eV wider."]}, "run_times": {"this_property": ["r²SCAN+rVV10 single point, 14 runs (50 atoms, spin-polarised): from 10 s (24 k-points) to 16 s (32 k-points) on 16 vCPUs (AMD EPYC), summing to 3.0 min.", "UppASD, classical Heisenberg Monte Carlo temperature scan with the model's ground state (1 spin and 2 couplings per cell, supercells of some thousands of spins): 32 s on 16 vCPUs (AMD EPYC).", "Together these used 57 vCPU-minutes."]}}